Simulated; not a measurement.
{"title": "GeCl₂(g) → GeCl₂*, at two neighbouring rebonded atoms at a step's foot (bare Si and bare Si) on otherwise H-covered Si(001)-2×1 with rebonded SB steps", "sort": "addition to dangling bonds", "process": "epitaxy on Si from the vapour, or its doping, pretreatment or contamination", "equation": "GeCl₂(g) → GeCl₂*", "surface": "H-covered Si(001)-2×1 with rebonded SB steps: a strip of the top layer, three dimers long, that repeats every eight surface spacings. The steps cross its dimer rows, and the lower terrace's first atoms are bonded to their edges. Each dangling bond bears H, except at the reacting site. The site is two neighbouring rebonded atoms at a step's foot (Si and Si), which are bare. What it costs to uncover a site isn't counted. In the equation, * marks a group on the surface.", "molecules": ["dichlorogermylene"], "series": [{"series": "addition to dangling bonds, as the face changes (reaction: GeCl₂(g) → GeCl₂*; crystal: Si; cover of the other sites: H)", "what_changes": "the face", "here": "(001)-2×1 with rebonded SB steps, at two neighbouring rebonded atoms at a step's foot (bare Si and bare Si)"}, {"series": "addition to dangling bonds, as the reaction changes (crystal: Si; face: (001)-2×1 with rebonded SB steps; cover of the other sites: H; at two neighbouring rebonded atoms at a step's foot (bare Si and bare Si))", "what_changes": "the reaction", "here": "GeCl₂(g) → GeCl₂*"}, {"series": "addition to dangling bonds, as the cover of the other sites changes (reaction: GeCl₂(g) → GeCl₂*; crystal: Si; face: (001)-2×1 with rebonded SB steps; at two neighbouring rebonded atoms at a step's foot (bare Si and bare Si))", "what_changes": "the cover of the other sites", "here": "H"}, {"series": "addition to dangling bonds, as the site changes (reaction: GeCl₂(g) → GeCl₂*; crystal: Si; face: (001)-2×1 with rebonded SB steps; cover of the other sites: H)", "what_changes": "the site", "here": "at two neighbouring rebonded atoms at a step's foot (bare Si and bare Si)"}], "method": {"slab": "The slab has 7 atomic layers, and was built at the bulk's r²SCAN+rVV10 lattice constants. Its lowest two layers are held, as is the underside's ending of H. The top's reconstruction and cover were chosen, and weren't tested against others. For this record DFT relaxed all but the 128 held atoms of the slab's 294 (Si₂₀₄H₉₀), in a periodic cell of 15.37 by 30.75 Å at 90° (4.73 nm²) that is 25 Å high.", "dft": "Plane-wave PAW DFT in our DFT code, with a cutoff of 510 eV (around which the plane waves fade out), the single k-point (0.25, 0.25), Gaussian smearing of 0.02 eV and a dipole correction. Each gas is one molecule in a box, at the same cutoff. Structures were converged on r²SCAN+rVV10's own forces, to 0.03 eV/Å unless a doubt says otherwise, by our optimiser, in which a learned potential only chooses the next point. Each energy is then a single point with a search for lower electronic states, magnetic ones included. The values in HSE06-D3(BJ), rev-vdW-DF2, RPBE and ωB97M-V are such single points on r²SCAN+rVV10's structures, and not those methods' own minima or saddles. RPBE has no dispersion term, so can put a state that dispersion binds, as it does a large adsorbed molecule, far too high.", "search": "Paths were searched with the potential PET-MAD (PET-MAD-S 1.6, learned from r²SCAN without spin), with D3(BJ) added. From 1 choice of reacting atoms it relaxed 80 poses with the bonds half made, tried to climb from 1 of them to saddles, and drove the bonds from 10 other starts, and found 10 paths, repeats included. 2 of the lowest paths were then tried in DFT. The record gives one that runs downhill from the gas if there is one, and otherwise the lowest, preferring those without side reactions. A lower path, or another reaction altogether, may exist. Any barrier between the gas and the path's start wasn't searched for in DFT.", "zero_point_terms": "They are harmonic, from the vibrations of 10 atoms at and around the reacting bonds, with all the others held. Each is for r²SCAN+rVV10's own states, and needn't suit a method whose value is between others."}, "known_errors": ["This sort of step missed our check against measurements. Against the measured activation energy of acetylene's sticking on Si(001), with zero-point terms added and the lowest of our mechanisms, r²SCAN+rVV10 was 0.50 eV too low (311% of its size). On the same structures the error was 0.48 eV (302%) in HSE06-D3(BJ), 0.41 eV (255%) in rev-vdW-DF2, 0.01 eV (6%) in RPBE. An apparent activation energy of sticking is only a rough measure of the saddle's energy from the gas.", "In 94 random steps of this kind, a second search with two to four times the tries found a path more than 0.1 eV lower, or one with no barrier, in 6, where barriers averaged 1.0 eV. Six slower ones hadn't ended, and neither search can find a mechanism that wasn't among its routes.", "On our structures, mostly of non-metals, VASP's single points repeated 133 of r²SCAN+rVV10's barriers to 0.008 eV on average (1% of their mean size), and 159 reaction energies to 0.012 eV (1%). A finer k-mesh moved such values by under 0.01 eV on average (under 1%), and by 0.17 eV at most.", "Energies are electronic ones, extrapolated to no smearing, with no zero-point, thermal or entropy terms and no spin–orbit coupling. They hold for this slab and coverage, and the slab's size wasn't varied for this case."], "doubts": ["Some of these results are doubtful; see the notes after them."], "reacting_bonds": {"site_and_mechanism": "the Ge atom bridges the two sites", "bonds_to_form": ["Ge295–Si23", "Ge295–Si24"]}, "outcome": "No saddle was found. The path rose to a shallow minimum 0.37 eV above its start. So as far as it was followed, the step needs only the rise to the path's end.", "values": [{"quantity": "rise with no saddle, with further reactions", "definition": "The energy of the path's end less that of the path's start. r²SCAN+rVV10 found no saddle on the way. The other methods didn't test for one. It isn't that of the equation as written, since other bonds have changed too (in the path's end, Si23–Cl296 and Si55–Ge295 formed, and Ge295–Cl296 parted).", "eV": {"r²SCAN+rVV10": 0.37, "HSE06-D3(BJ)": 0.48, "rev-vdW-DF2": 0.45, "RPBE": 0.51, "ωB97M-V": 0.66}, "agreement": "The slab's 4 methods with dispersion span 0.29 eV, or 78% of r²SCAN+rVV10's value.", "zero_point_term_to_add_eV": {"r²SCAN+rVV10": -0.01}}, {"quantity": "adsorption energy, with a bond of the step's already formed", "definition": "The energy of the path's start less that of the reactants apart. In that state Si24–Ge295 formed already, so the step has begun. Only places near the reacting sites were searched. In that state Ge295–Cl296 is already 27% longer than in the gas, so the molecule is partly split, and a whole one may bind far less.", "eV": {"r²SCAN+rVV10": -2.56, "HSE06-D3(BJ)": -2.77, "rev-vdW-DF2": -2.53, "RPBE": -1.74, "ωB97M-V": -2.89}, "agreement": "The slab's 4 methods with dispersion agree on the sign, and span 0.36 eV, or 14% of r²SCAN+rVV10's value. RPBE, without dispersion, has the same sign as r²SCAN+rVV10.", "zero_point_term_to_add_eV": {"r²SCAN+rVV10": 0.04}}, {"quantity": "reaction energy, with further reactions", "definition": "The energy of the path's end less that of the reactants apart. It's negative where the step releases energy. The product is the minimum in which this path ends, and may not be the lowest. It isn't that of the equation as written, since other bonds have changed too (in the path's end, Si23–Cl296 and Si55–Ge295 formed, and Ge295–Cl296 parted).", "eV": {"r²SCAN+rVV10": -2.19, "HSE06-D3(BJ)": -2.29, "rev-vdW-DF2": -2.08, "RPBE": -1.23, "ωB97M-V": -2.23}, "agreement": "The slab's 4 methods with dispersion agree on the sign, and span 0.21 eV, or 10% of r²SCAN+rVV10's value. RPBE, without dispersion, has the same sign as r²SCAN+rVV10.", "zero_point_term_to_add_eV": {"r²SCAN+rVV10": 0.03}}], "states": {"about": "All of these are r²SCAN+rVV10's, unless a key names another method. An atom's number is its place in the cell, and a bonded neighbour is any atom within about 1.3 times the sum of the covalent radii, which at a saddle can be a mere contact. Energies count from the surface before the step, with any arriving gas far away. Bader's charges are left out where their basins were doubtful, and on a slab with covalent bonds between like atoms, where their signs can mislead. Löwdin's are on another scale, and are too positive by the electrons that their orbitals miss, as their mean shows. Atoms' moments are Hirshfeld's. A slab's gap and edges are those of the whole thin slab at its k-points, surface states and underside included, so they aren't the material's own. Those points omit Γ, so they can overstate even the slab's gap, and serve only to compare states. Where a molecule has no bound empty level, its LUMO is a state of its box. The dipole is the whole cell's, and is positive where its positive end is on top.", "in_order": [{"state": "the surface before the step", "is": "a minimum", "bonded_neighbours_Å": {"Si23": "Si55 2.37, Si54 2.38, Si27 2.50", "Si24": "Si55 2.37, Si56 2.38, Si28 2.50"}, "loewdin_charges_e": {"Si23": 0.04, "Si24": 0.04, "mean of all atoms": 0.04}, "moments_muB": {"cell": 0.0, "Si24": -0.59, "Si23": 0.59}, "gap_eV": {"r²SCAN+rVV10": 1.2, "HSE06-D3(BJ)": 1.56}, "band_edges_from_the_vacuum_eV": {"r²SCAN+rVV10": {"highest_filled": -5.09, "lowest_empty": -3.89}, "HSE06-D3(BJ)": {"highest_filled": -5.27, "lowest_empty": -3.71}}, "dipole_e_Å": 0.45}, {"state": "the arriving gas", "is": "a molecule of GeCl₂", "bonded_neighbours_Å": {"Ge295": "Cl296 2.18, Cl297 2.18"}, "loewdin_charges_e": {"Ge295": 0.61, "mean of all atoms": 0.05}, "homo_lumo_gap_eV": {"r²SCAN+rVV10": 3.62, "HSE06-D3(BJ)": 4.37}}, {"state": "the path's start", "is": "a minimum", "energy_eV": -2.56, "lengths_Å": {"Ge295–Si23": 4.01, "Ge295–Si24": 2.5}, "bonded_neighbours_Å": {"Si23": "Cl296 2.15, Si55 2.37, Si54 2.41, Si27 2.49", "Si24": "Si55 2.39, Si56 2.43, Si28 2.50, Ge295 2.50", "Ge295": "Cl297 2.22, Cl296 2.76, Si24 2.50"}, "loewdin_charges_e": {"Si23": 0.33, "Si24": 0.01, "Ge295": 0.32, "mean of all atoms": 0.04}, "gap_eV": {"r²SCAN+rVV10": 1.41, "HSE06-D3(BJ)": 1.84}, "dipole_e_Å": 0.36, "other_bonds_since_the_reactants": "Si23–Cl296 formed"}, {"state": "the path's end", "is": "a minimum", "energy_eV": -2.19, "lengths_Å": {"Ge295–Si23": 2.51, "Ge295–Si24": 2.43}, "bonded_neighbours_Å": {"Si23": "Cl296 2.14, Si54 2.46, Si27 2.46, Si55 2.82, Ge295 2.51", "Si24": "Si55 2.37, Si56 2.37, Si28 2.49, Ge295 2.43", "Ge295": "Cl297 2.22, Si24 2.43, Si23 2.51, Si55 2.72"}, "loewdin_charges_e": {"Si23": 0.36, "Si24": 0.04, "Ge295": 0.26, "mean of all atoms": 0.04}, "gap_eV": {"r²SCAN+rVV10": 1.25, "HSE06-D3(BJ)": 1.64}, "dipole_e_Å": 0.22, "other_bonds_since_the_reactants": "Si23–Cl296 and Si55–Ge295 formed, and Ge295–Cl296 parted"}]}, "structures": {"about": "Positions in Å of the reacting groups and the atoms that hold them, with the vacuum along +z. The slab is periodic in its plane, so two bonded atoms may be printed a cell apart. The minima and saddles are r²SCAN+rVV10's.", "the path's start": "Si23 7.77 10.69 13.64; Si24 11.45 10.68 13.80; Si27 7.75 13.18 13.54; Si28 11.46 13.16 13.55; Si54 5.76 9.86 12.59; Si55 9.65 9.86 12.46; Si56 13.41 9.88 12.61; Ge295 10.83 9.98 16.12; Cl296 8.11 10.10 15.68; Cl297 10.85 7.83 15.57", "the path's end": "Si23 7.59 10.80 14.03; Si24 11.54 10.69 13.59; Si27 7.74 13.22 13.59; Si28 11.46 13.18 13.52; Si54 5.81 9.88 12.60; Si55 9.68 9.83 12.41; Si56 13.50 9.83 12.57; Ge295 9.75 10.11 15.12; Cl296 6.55 10.69 15.90; Cl297 9.67 7.91 15.38"}, "notes_on_the_results": {"doubts": ["By the path's end, Si23–Cl296 and Si55–Ge295 formed, and Ge295–Cl296 parted too. The equation doesn't show that, and the energies include it."]}, "run_times": ["relaxations with the learned potential PET-MAD and D3(BJ) (294 atoms): 71 s on 8 vCPUs (AMD EPYC).", "r²SCAN+rVV10 relaxation in our DFT code, with the learned potential PET-MAD choosing the steps, 5 runs (294 atoms): 147 to 1,146 s each on 16 vCPUs (AMD EPYC, Intel Xeon).", "a run of our DFT code that needed more memory, 7 runs (294 to 297 atoms): 165 to 494 s each on 16 vCPUs (AMD EPYC, Intel Xeon).", "r²SCAN+rVV10 single point in our DFT code, with a search for lower electronic states, 7 runs (294 to 297 atoms): 261 to 699 s each on 32 vCPUs (AMD EPYC).", "search for the step's paths with the learned potential PET-MAD and D3(BJ) (297 atoms): 827 s on 16 vCPUs (Intel Xeon).", "r²SCAN+rVV10 relaxation of a molecule in our DFT code, with the learned potential PET-MAD choosing the steps (3 atoms): 22 s on 8 vCPUs (Intel Xeon).", "r²SCAN+rVV10 single point of a molecule in our DFT code, with a search for lower electronic states (3 atoms): 21 s on 8 vCPUs (AMD EPYC).", "r²SCAN+rVV10 search for saddles and their ends in our DFT code, with the learned potential PET-MAD choosing the steps (297 atoms): 3,287 s on 32 vCPUs (AMD EPYC).", "rev-vdW-DF2 single point of a molecule in our DFT code, with a search for lower electronic states (3 atoms): 19 s on 8 vCPUs (AMD EPYC).", "RPBE single point of a molecule in our DFT code, with a search for lower electronic states (3 atoms): 12 s on 8 vCPUs (AMD EPYC).", "HSE06-D3(BJ) single point of a molecule in our DFT code, with a search for lower electronic states (3 atoms): 21 s on 8 vCPUs (AMD EPYC).", "ωB97M-V single point of a molecule in our DFT code, with a search for lower electronic states (3 atoms): 47 s on 8 vCPUs (AMD EPYC).", "rev-vdW-DF2 single point in our DFT code, with a search for lower electronic states (294 atoms): 193 s on 32 vCPUs (AMD EPYC).", "RPBE single point in our DFT code, with a search for lower electronic states (294 atoms): 296 s on 16 vCPUs (AMD EPYC).", "HSE06-D3(BJ) single point in our DFT code, with a search for lower electronic states (294 atoms): 47 s on one H200.", "ωB97M-V single point in our DFT code, with a search for lower electronic states (294 atoms): 289 s on one H200.", "rev-vdW-DF2 single points on 2 structures in our DFT code, with a search for lower electronic states (297 atoms): 364 s on 32 vCPUs (AMD EPYC).", "RPBE single points on 2 structures in our DFT code, with a search for lower electronic states (297 atoms): 407 s on 16 vCPUs (AMD EPYC).", "HSE06-D3(BJ) single points on 2 structures in our DFT code, with a search for lower electronic states (297 atoms): 88 s on one H200.", "ωB97M-V single points on 2 structures in our DFT code, with a search for lower electronic states (297 atoms): 445 s on one H200.", "r²SCAN+rVV10 force constants by finite differences in our DFT code, 3 runs (294 to 297 atoms): 2,777 to 4,461 s each on 16 vCPUs (AMD EPYC).", "r²SCAN+rVV10 force constants by finite differences in our DFT code (3 atoms): 50 s on 8 vCPUs (AMD EPYC)."]}